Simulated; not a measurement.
{"property": "capture of carriers at a defect's level", "host": "Hf₀.₅Zr₀.₅O₂ in hafnia's polar orthorhombic form, with Hf and Zr in alternate (001) planes", "formula": "HfZrO4", "space_group": "Pc", "defect": "Si on a site of Hf next to a vacancy of Hf", "symbol": "Si_Hf–v_Hf", "level": "(-2/-3)", "method": "Every value is calculated by DFT, and not measured, in our plane-wave PAW DFT code. Each is under its method's name: the screened hybrid HSE06; DD-r²SCAN, which is r²SCAN with a share of 1/ε∞ = 0.205 of unscreened exact exchange; the middle-range hybrid HISS; or plain r²SCAN, whose gap is too narrow. The cell has 144 sites, on r²SCAN's lattice, with one mean-value k-point and smooth cutoffs centred on 510 eV (HSE06 and HISS) and 540 eV (DD-r²SCAN and r²SCAN). Each charge's start came from a search of many sites, shapes and spins in r²SCAN and HSE06, on an earlier build. HSE06 relaxed those starts. To find two states that a downhill path joins, one charge's structure is then given the other charge and relaxed. Each method relaxed both states at those spins, and followed each along the line through the minima, with closed shells kept unpolarised. Lower electronic states were searched for at both minima's structures, and not at the other points. The points take a looser SCF tolerance than the default, which moved a test's energy by under 0.2 meV. Where the carrier leaves its orbital on the defect, the difference of the two curves is extended as a straight line. Levels have Kumagai and Oba's correction (Phys. Rev. B 89, 195205), and count from that method's own band edges. The ions beyond the cell are added, as a second vibration that a point charge displaces, to the relaxation energies, Huang–Rhys factors, light, barriers and cross-sections. Cross-sections follow Alkauskas, Yan and Van de Walle (Phys. Rev. B 90, 075202), on each method's anharmonic curves. All take HSE06's electron–phonon coupling with the bands within 26 meV of the edge, uncorrected for the cell's charge, and a point charge's Sommerfeld factor at HSE06's harmonic mean mass. That analysis is by our own code. There is no spin–orbit coupling, dispersion term, vibrational entropy or narrowing of the gap by vibrations.", "lab_check": {"result": "This kind missed most of the marks that were set before it was compared with measurements. Only its levels passed. The figures are HSE06's, mostly for Si, Ge and GaN, and no gate oxide or silicon nitride was checked.", "levels": "Passed in HSE06 and DD-r²SCAN, and missed in the other two. 55 of 57 were found, and missed by 0.13 eV on average (10% of the gap), and by up to 0.67. DD-r²SCAN's missed by 0.13, HISS's by 0.18 and r²SCAN's by 0.28. Differences within a host missed by 0.14 eV, which is 90% of their mean size, though those over 0.2 eV had the right sign in 93% of pairs. The only three in oxides (Ga₂O₃ and ZnO) were all about 0.4 eV too shallow (34 to 71% of their depth). HSE06's gaps of GaN and AlN are 8% too narrow, and the other hybrids' 5 to 16% too wide. Oxides' gaps may be further off.", "relaxation_energies": "Missed. 20 were too large by 0.17 eV on average (53% of the measured mean), as an offset and not a factor, and the other hybrids' were larger still. In GaN about 0.07 eV of that comes from how the measured ones are defined. Changes within a host were good to 28%, and those over 0.1 eV had the right sign in 96% of pairs. Ten phonon energies were 37% too low, largely as they leave out the ions beyond the cell.", "light": "Missed. All 16 energies were too low, by 0.45 eV on average (17%; DD-r²SCAN's missed by 12% and HISS's by 11%) and by up to 1.3 in ZnO, though changes over 0.2 eV within a host all had the right sign. Ten widths in GaN were within 11% on average, but their order was unreliable.", "cross_sections": "Missed badly. 30 of 44 got a value. The 16 that release under three times their relaxation energy were off by a median factor of 10, and by up to 10⁵. The other 14 were off by a median factor of about 6,000, and by up to 10¹⁰ or more, nearly all too low, as were all 7 at attractive centres.", "barriers": "Missed. The cross-sections' own had a value for only 11, which missed by 0.02 eV on average, or as much as their size. Of the 16 classical barriers on the curves, 8 were under 0.1 eV, and the rest were 0.12 to 2.3 eV. So a high barrier or a small cross-section here doesn't show that the real capture is slow."}, "known_error": "A random sample, of 69 levels of 25 defects, was repeated in HSE06 in a cell about twice as large, at one k-point. In gaps over 2 eV the levels moved by 0.3% of the gap on average, the relaxation energies by 1.5% of their mean and the barriers by 5% of theirs. In narrower gaps those were 1.3%, 7% and 27%, the last mostly in a few cases. Cross-sections typically moved under twofold, but at worst by over 10⁵ (in Ge). By the later, fuller set of those repeats, about one in nine distances between the minima, and one in seven Huang–Rhys factors, moved by 10% or more. Searching 26 crossings in all coordinates changed their barriers by about 20% of their mean, and lowered 5 by over 0.1 eV. In a small cell, VASP's HSE06 repeated 172 sums of the two relaxation energies to 0.3% of their mean in the wider gaps, and to 0.5% in the narrower. In one more it ended in another electronic state, and was 55% higher. A barrier that rests on an extended curve is rough. Searching 61 defects again, with three times the random moves, found a lower state at 7 of their 183 stable charges (4%).", "definitions": "Q is the mass-weighted distance along the straight line from the higher charge's minimum (x = 0) to the lower's (x = 1). A charge's relaxation energy is its energy at the other's structure above its own minimum. Its phonon energy is from the cell's curvature along Q about that minimum, and its Huang–Rhys factor counts the phonons in its relaxation. A barrier on the curves is the least classical energy at which the two states meet, with the carrier at its band's edge. Tunnelling or a crossing off the line can make a real activation energy far lower, and a repulsive centre's field adds to it. Marcus's is (released − λ)²/4λ, for the mean relaxation energy λ, where the two are within twofold. A capture is inverted if it releases more than the final charge's relaxation energy. Light's energies are vertical ones, between the level and that band's edge. They're given where they lie in the gap and both charges keep the carrier on the defect, and don't show that it glows. A width is at half height, for a Gaussian. It takes one vibration along the line for all those in the cell, and so is narrower than they would give wherever soft and stiff ones both take part. A cross-section is for direct capture by many phonons alone, into one final structure, and is the coefficient over √(3kT/m), with the density-of-states mass. It leaves out capture through excited or hydrogen-like states, other vibrations, Auger capture and light, so a real one can be far larger. The carrier is taken to be in its band, though many oxides trap holes by themselves. A host's atom between the sites, with an empty site beside it, has sometimes just swung aside by about 1 Å, with its bonds whole. A small v is a vacancy.", "notes_with_values_in_HSE06_unless_they_name_another_method": ["In this host HSE06 traps a hole with no defect, about 0.35 eV from its band's edge. So a defect binds one only by as much as its level is deeper than that.", "Some of these results are doubtful; see the notes after them."], "band_gap_eV": {"HSE06": 5.62, "DD-r²SCAN": 6.33, "HISS": 6.49, "r²SCAN": 4.47}, "level_above_valence_band_eV": {"HSE06": 3.19, "DD-r²SCAN": 3.37, "HISS": 3.87, "r²SCAN": 2.1}, "distance_between_the_minima_u½Å": {"HSE06": 4.2, "DD-r²SCAN": 4.24, "HISS": 4.2, "r²SCAN": 4.36}, "longest_move_of_an_atom_Å": {"HSE06": 0.44, "DD-r²SCAN": 0.44, "HISS": 0.45, "r²SCAN": 0.47}, "part_of_each_relaxation_energy_from_ions_beyond_the_cell_eV": 0.29, "states": [{"charge": -2, "net_spin_μB": 0, "structure_in_HSE06": "One Si lies 0.50 Å from a 7-fold site of Hf, with 5 O at 1.68 to 1.85 Å. One O lies between the sites, with 1 O at 1.43 Å, 1 Si at 1.81 Å and 1 Zr at 2.46 Å. A 3-fold site of O is empty, 2.48 Å from the Si and 1.80 Å from the O. A 7-fold site of Hf is empty, 4.15 Å from the Si and 2.79 Å from the O. The two empty sites are 2.04 Å apart. Those two atoms are 1.81 Å apart.", "relaxation_energy_eV": {"HSE06": 3.04, "DD-r²SCAN": 3.06, "HISS": 3.57, "r²SCAN": 2.18}, "phonon_energy_meV": {"HSE06": 61, "DD-r²SCAN": 60, "HISS": 64, "r²SCAN": 56}, "Huang_Rhys_factor": {"HSE06": 49.0, "DD-r²SCAN": 50.0, "HISS": 55.0, "r²SCAN": 38.0}}, {"charge": -3, "net_spin_μB": 1, "structure_in_HSE06": "One Si lies on a 7-fold site of Hf, with 4 O at 1.66 to 1.69 Å. One O lies between the sites, with 1 Si at 1.66 Å, 4 O at 2.07 to 2.56 Å and 1 Zr at 2.27 Å. A 3-fold site of O is empty, 2.21 Å from the Si and 1.55 Å from the O. A 7-fold site of Hf is empty, 3.84 Å from the Si and 2.53 Å from the O. The two empty sites are 2.04 Å apart. Those two atoms are 1.66 Å apart. Of the host's other atoms, these have drawn together: O–Hf from 3.44 to 2.61 Å.", "relaxation_is_a_rough_one_from_an_extended_curve_in": "HSE06, DD-r²SCAN and r²SCAN", "relaxation_energy_eV": {"HSE06": 4.01, "DD-r²SCAN": 4.2, "HISS": 3.09, "r²SCAN": 3.64}, "phonon_energy_meV": {"HSE06": 37, "DD-r²SCAN": 38, "HISS": 39, "r²SCAN": 33}, "Huang_Rhys_factor": {"HSE06": 100.0, "DD-r²SCAN": 110.0, "HISS": 75.0, "r²SCAN": 110.0}}], "electron_capture": {"reaction": "Si_Hf–v_Hf(-2) + e⁻ → Si_Hf–v_Hf(-3)", "centre": "repulsive", "energy_released_eV": {"HSE06": 2.43, "DD-r²SCAN": 2.96, "HISS": 2.63, "r²SCAN": 2.36}, "barrier_rests_on_an_extended_curve_in": "HSE06, DD-r²SCAN, HISS and r²SCAN", "Marcus's_barrier_eV": {"HSE06": 0.09, "DD-r²SCAN": 0.03, "HISS": 0.04, "r²SCAN": 0.03}, "absorbed_light_that_frees_the_carrier_eV": {"HSE06": 5.47, "DD-r²SCAN": 6.02, "HISS": 6.2}, "no_cross_section": "No usable electron–phonon coupling was obtained."}, "hole_capture": {"reaction": "Si_Hf–v_Hf(-3) + h⁺ → Si_Hf–v_Hf(-2)", "centre": "attractive", "energy_released_eV": {"HSE06": 3.19, "DD-r²SCAN": 3.37, "HISS": 3.87, "r²SCAN": 2.1}, "barrier_on_the_curves_eV": {"HSE06": 0.01, "DD-r²SCAN": 0.03, "HISS": 0.02, "r²SCAN": 0.0}, "Marcus's_barrier_eV": {"HSE06": 0.01, "DD-r²SCAN": 0.0, "HISS": 0.02, "r²SCAN": 0.06}, "emitted_light_eV": {"HSE06": 0.15, "DD-r²SCAN": 0.31, "HISS": 0.29}, "no_cross_section": "No usable electron–phonon coupling was obtained."}, "agreement_between_methods": {"the_level_lies": {"in the gap's upper half": "HSE06, DD-r²SCAN and HISS", "in the gap's lower half": "r²SCAN"}, "the_lower_barrier_on_the_curves_is": {"the hole's": "HSE06, DD-r²SCAN, HISS and r²SCAN"}, "the_electron's_capture_is": {"not inverted": "HSE06, DD-r²SCAN, HISS and r²SCAN"}, "the_hole's_capture_is": {"inverted": "HSE06, DD-r²SCAN and HISS", "not inverted": "r²SCAN"}, "range_of_λ_among_the_hybrids_as_percent_of_its_mean": 9}, "atoms_in_HSE06": {"orbital_that_takes_the_carrier": "By Löwdin's projections at x = 0.5 and one k-point, which can make like atoms differ, it has 44% on O1 (mostly p) and 40% on O2 (mostly p), and 2% on the half of the atoms that is furthest from the defect.", "bonds_and_near_distances_that_change_most_Å_from_-2_to_-3": ["O2–O1 1.430 → 2.066", "O6–Si1 1.850 → 2.477", "O2–Hf1 3.088 → 2.608", "O12–Hf2 3.124 → 2.909", "O7–O12 3.360 → 3.554", "Zr2–O1 2.457 → 2.273", "Zr3–O1 2.928 → 3.102", "O12–O9 4.450 → 4.556", "O11–O12 4.745 → 4.821"], "columns": "atom | place at x = 0, in Å from the defect's middle | move to x = 1, in Å | moments at x = 0 and 1, in μB | Bader charges likewise", "nearest_atoms": ["Si1 | -1.62 1.18 -0.20 | 0.29 -0.13 0.16 | 0.00 0.02 | 3.29 3.27", "O1 | -0.40 0.33 0.83 | 0.34 -0.02 -0.10 | 0.00 0.48 | -0.80 -1.20", "O2 | -0.76 0.23 2.21 | -0.08 0.02 0.43 | 0.00 0.42 | -0.74 -1.06", "O3 | -2.13 -0.30 -0.80 | 0.06 0.04 0.06 | 0.00 0.00 | -1.56 -1.57", "O4 | -0.41 1.94 -1.12 | -0.04 0.02 -0.03 | 0.00 0.02 | -1.55 -1.56", "O5 | -2.40 1.98 1.10 | 0.08 -0.05 -0.09 | 0.00 0.00 | -1.54 -1.56", "O6 | -2.85 2.11 -1.21 | -0.15 0.19 -0.15 | 0.00 0.00 | -1.47 -1.34", "Zr1 | 1.19 1.10 -2.58 | 0.01 0.00 -0.01 | 0.00 0.00 | 2.72 2.71", "O7 | 3.10 -0.35 -0.94 | 0.00 0.00 -0.01 | 0.00 0.00 | -1.33 -1.33", "O8 | -0.12 -2.62 1.38 | -0.01 0.00 0.01 | 0.00 0.00 | -1.30 -1.31", "O9 | 2.67 -3.12 -1.35 | -0.01 0.01 -0.01 | 0.00 0.00 | -1.34 -1.34", "O10 | 2.76 -3.07 1.42 | 0.00 0.01 -0.02 | 0.00 0.00 | -1.33 -1.33", "Zr2 | 1.12 1.12 2.59 | -0.08 -0.06 -0.01 | 0.00 0.00 | 2.69 2.71", "O11 | -0.28 -2.67 -1.35 | 0.00 0.00 0.00 | 0.00 0.00 | -1.33 -1.33", "O12 | 2.01 -0.56 2.23 | -0.04 -0.08 0.17 | 0.00 0.00 | -1.28 -1.29", "Zr3 | -1.55 -1.72 2.57 | 0.03 0.04 0.04 | 0.00 0.00 | 2.71 2.71", "O13 | 0.59 0.15 4.53 | 0.08 0.07 0.15 | 0.00 0.02 | -1.37 -1.36", "O14 | -2.08 -0.58 4.41 | 0.00 -0.07 0.17 | 0.00 0.03 | -1.39 -1.37", "Hf1 | -1.18 1.10 5.14 | 0.02 -0.02 -0.05 | 0.00 0.01 | 2.77 2.77", "Hf2 | 1.46 -1.57 5.14 | 0.03 0.00 -0.01 | 0.00 0.00 | 2.77 2.76"]}, "curves_in_HSE06": {"columns": "x | Q in u½Å | the cell's energy in eV above its own minimum, of Si_Hf–v_Hf(-2) | of Si_Hf–v_Hf(-3). Brackets mark a point that the curve leaves out, as one charge's electrons are changing their state there or before it, and a dash one that wasn't obtained.", "points": ["-0.46 | -1.92 | 2.653 | (5.323)", "-0.36 | -1.51 | 1.443 | (4.121)", "-0.25 | -1.06 | 0.629 | (3.314)", "-0.17 | -0.70 | 0.248 | (2.937)", "0.00 | 0.00 | 0.000 | (2.681)", "0.25 | 1.05 | 0.360 | 2.037", "0.50 | 2.10 | 1.128 | 0.838", "0.75 | 3.15 | 1.996 | 0.192", "1.00 | 4.20 | 2.754 | 0.000", "1.21 | 5.08 | 3.227 | 0.118", "1.48 | 6.21 | (3.712) | 0.562", "1.79 | 7.50 | (4.361) | 1.315", "2.20 | 9.22 | – | 2.859"]}, "host_crystal": {"primitive_cell_Å": ["0.0000 5.0511 0.0000", "-0.0077 0.0000 5.0781", "5.2654 0.0000 -0.0080"], "supercell_matrix": [[-2, 1, -1], [1, -2, -1], [-1, -2, 1]], "nearest_image_Å": 12.5, "means_over_directions_in_r²SCAN": {"optical_permittivity": 4.88, "static_permittivity": 23.6, "mean_longitudinal_optical_phonon_meV": 83}, "masses_of_one_band_and_valley_in_HSE06": {"electron": {"density_of_states": 1.8, "harmonic_mean": 1.8}, "hole": {"density_of_states": 2.5, "harmonic_mean": 1.7}}}, "notes_on_the_results": {"notes_with_values_in_HSE06_unless_they_name_another_method": ["At the other charge's structure Si_Hf–v_Hf(-2) has a lower electronic state than the one whose values are given: by 0.22 eV in HSE06 (net spin 2 μB), 0.35 eV in DD-r²SCAN (net spin 2 μB), 0.44 eV in HISS (net spin 0 μB) and 0.21 eV in r²SCAN (net spin 2 μB).", "This Si_Hf–v_Hf(-3) lies 1.05 eV above the lowest that was found at that charge, and so is metastable. The level between the two charges' lowest states is at 2.15 eV from the valence band's edge.", "Si_Hf–v_Hf(-3) is never the lowest charge (a negative U), by at least 0.31 eV: -2 and -4 are equal at 1.84 eV from the valence band's edge.", "In HISS the carrier changes its orbital on the defect between the minima. The curves keep to one orbital, so barriers beyond that change are less sure."]}, "run_times": ["HSE06 relaxation and search for lower electronic states in our DFT code, 4 runs (143 atoms): 29 to 50 s each on one H100.", "HSE06 in our DFT code: both charges' relaxations, the points of both curves, and the searches for lower electronic states (143 atoms): 346 s on one H100.", "HSE06 relaxation of the perfect supercell, and band edges in the primitive cell, in our DFT code (144 atoms): 24 s on one H200.", "DD-r²SCAN in our DFT code: both charges' relaxations, the points of both curves, and the searches for lower electronic states (143 atoms): 376 s on one H100.", "DD-r²SCAN relaxation of the perfect supercell, and band edges in the primitive cell, in our DFT code (144 atoms): 24 s on one H200.", "HISS in our DFT code: both charges' relaxations, the points of both curves, and the searches for lower electronic states (143 atoms): 358 s on one H100.", "HISS relaxation of the perfect supercell, and band edges in the primitive cell, in our DFT code (144 atoms): 34 s on one H200.", "r²SCAN in our DFT code: both charges' relaxations, the points of both curves, and the searches for lower electronic states (143 atoms): 1,184 s on 32 vCPUs (Intel Xeon 6975P-C).", "r²SCAN relaxation of the perfect supercell, and band edges in the primitive cell, in our DFT code (144 atoms): 17 s on 32 vCPUs (AMD EPYC)."]}